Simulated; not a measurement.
{"formula": "La2YRhAl3Si2", "space_group": "Amm2", "property": "optical response and colour of a metal", "method": {"name": "r²SCAN", "program": "dft", "known_error": "In our tests on 21 metals, its reflectance near 633 nm missed the measured one by 4 percentage points in the median, but by 19 to 28 in copper, TiN and AuAl₂, and in an earlier test by 38 in VN."}, "notes": ["The spectrum is that of independent particles, without local fields or spin–orbit coupling. The free electrons' damping isn't calculated, but taken as 0.1 eV. The transitions between bands are smeared by 0.1 eV, and their lifetimes, which would smooth peaks and dips, are left out.", "A reflectance is a flat surface's at normal incidence, and the colour is that of its mirror reflection in daylight. They and ε are means over polarisations. The film is free-standing and has that mean ε, and the sunlight is AM1.5G. The sphere is far smaller than the wavelength, and a value for a range is a mean over photon energy.", "r²SCAN misplaces the f levels of La, so the transitions from or to them are unreliable.", "The lowest plasmon is taken as the first energy at which ε₁ rises through zero with an ε₂ under 2, or under 5 if that zero is sharp. The strongest peak of energy loss can lie far higher. Over 8 eV ε₁ often grazes zero, so the plasmon can be many eV wide, and another zero could have counted. Its energy hasn't been tested against measurement."], "structure": {"cell": {"a": 4.332, "b": 12.531, "c": 7.045}, "sites": [["La", "4d", 0, 0.207, 0], ["Y", "2a", 0, 0, 0.3823], ["Rh", "2a", 0, 0, 0.7911], ["Al", "2b", 0.5, 0, 0.0246], ["Al", "4e", 0.5, 0.1071, 0.6721], ["Si", "4e", 0.5, 0.1555, 0.2975]], "relaxed_in": "r²SCAN", "starting_structure": "a calculated one from the Open Quantum Materials Database"}, "values": {"unscreened_plasma_energy_of_free_electrons_eV": 2.69, "least_unscreened_plasma_energy_over_polarisations_eV": 2.31, "polarisation_of_plasmon_and_onset": "along a", "lowest_plasmon_eV": 14.21, "interband_onset_eV": null, "reflectance_percent": {"450 nm": 49, "550 nm": 53, "633 nm": 54, "650 nm": 55}, "permittivity_at_633_nm": {"ε1": 7.5, "ε2": 26}, "interband_ε2": {"0.5 eV": 12, "0.75 eV": 22, "1 eV": 17, "1.25 eV": 21, "1.5 eV": 22, "2 eV": 25, "3 eV": 17, "5 eV": 8.7}, "colour_CIELAB": {"L*": 77, "a*": 0, "b*": 3, "C*": 3}, "sunlight_absorbed_by_an_opaque_piece_percent": 49, "daylight_through_a_10_nm_film_percent": 20, "width_of_hyperbolic_range_eV": 0.0, "absorption_of_a_small_sphere_in_water_um2_per_um3": {"400 to 700 nm": 12, "700 to 1350 nm": 3.6}, "mean_interband_ε2_from_800_to_2500_nm": 19}, "ground_state": {"method": "r²SCAN", "program": "dft", "energy_above_hull_meV_per_atom": 43, "magnetic_order": "none"}, "notes_on_the_results": {"notes": ["The free electrons' plasma energy is 2.69 eV (2.9 along a, 2.8 along b and 2.3 along c). The plasmon is given for light polarised along a, where the crystal conducts best. That polarisation's ε₁ first rises through zero at 0.54 eV, but with an ε₂ of 12 that is too damped to count as a plasmon. The lowest zero that is sharp, or has little loss, is the plasmon at 14.21 eV.", "Up to 8 eV, the mean ε₂ of the transitions between bands has a local peak of 27 at 1.9 eV. For light polarised along a, the ε₂ of the transitions between bands is already over 1 at 0.3 eV, the lowest energy that is looked at, so no onset is given. A clear window, in which it stays under 1 just above the plasmon, is looked for only where the plasmon lies under 5 eV.", "At 633 nm, depending on the polarisation, it reflects 50% along a, 58% along b and 55% along c, a contrast of 8 points.", "The absorption of a small sphere of it in water has no strong, clear peak between 0.5 and 5 eV, but rises to 60 μm² per μm³ by 5 eV. The sphere's plasmon needs ε₁ near −3.5 and a small ε₂.", "From 2.24 eV to 2.86 eV, ε₁ is negative for one polarisation and positive for another, and that is the widest of several such stretches. But to count as hyperbolic it has to be larger in size than ε₂ in both, and no such range is 0.05 eV wide. Within that stretch it comes nearest at 2.36 eV, where ε is 7.4 + 14i along a, −2.9 + 23i along b and −0.07 + 24i along c."]}, "run_times": {"this_property": ["r²SCAN single point with independent-particle optics (9 atoms, 324 k-points, 124 bands, k·p interpolation between the k-points): 1.9 min on 4 vCPUs (AMD EPYC)."]}}